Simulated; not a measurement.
{"material": "amorphous Fe₄₉Co₂₇B₁₄Al₁₀", "nominal_atomic_percent": {"Al": 10.0, "B": 14.0, "Co": 27.0, "Fe": 49.0}, "how_its_cells_were_made": "The learned potential PET-OMat-S 1.0 cooled 4 melts of about 100 atoms (starting temperature 2700 to 3000 K) at 73 to 82 K/ps, with its pressure corrected to DFT's, to 45% of their starting temperature, and then to 300 K in a few ps. VASP, in r²SCAN at one k-point, with collinear spin from a ferromagnetic start, then relaxed each glass's atoms and volume at 0 K. So fast a quench leaves more disorder than a real glass has, and the composition may really crystallise or unmix.", "cell": "Number 1 of 4. One cell's values scatter about the glass's.", "atoms_in_the_cell": {"Al": 10, "B": 14, "Co": 26, "Fe": 48}, "structure": {"method": "A learned potential's quench, relaxed in r²SCAN by VASP.", "cubic_cell_side_angstrom": 10.223, "positions_angstrom": {"Al": [[8.34, 10.12, 3.06], [0.66, 2.29, 0.44], [2.51, 8.35, 4.68], [6.84, 1.37, 9.06], [9.3, 7.94, 7.43], [2.61, 5.95, 6.32], [5.05, 6.28, 1.96], [0.79, 4.6, 4.8], [0.57, 6.4, 1.0], [2.64, 0.64, 7.98]], "B": [[1.54, 4.67, 8.22], [4.36, 4.31, 6.26], [3.91, 1.03, 6.2], [8.71, 0.06, 9.5], [6.1, 0.49, 2.79], [6.66, 6.66, 5.42], [3.21, 1.73, 4.56], [9.95, 8.38, 3.91], [8.85, 3.47, 1.42], [7.28, 2.72, 4.78], [5.1, 8.22, 8.36], [1.34, 8.59, 0.2], [0.26, 3.55, 7.56], [2.93, 8.85, 1.06]], "Co": [[8.7, 5.81, 5.41], [2.92, 6.79, 0.82], [4.59, 1.95, 3.03], [7.48, 6.36, 7.29], [8.73, 5.44, 1.37], [2.68, 0.11, 3.08], [3.52, 4.4, 8.14], [2.22, 0.38, 0.31], [8.45, 1.63, 0.68], [6.55, 8.4, 6.69], [8.87, 8.04, 2.21], [2.17, 0.32, 5.59], [7.55, 3.71, 9.89], [8.12, 8.13, 4.85], [8.69, 6.3, 9.29], [3.85, 8.18, 2.74], [9.18, 3.44, 5.92], [1.09, 2.22, 4.42], [2.96, 8.72, 9.13], [0.4, 1.51, 6.77], [3.15, 3.84, 4.27], [5.83, 3.88, 3.56], [5.97, 4.16, 7.83], [6.83, 0.46, 4.89], [1.71, 2.7, 8.67], [1.6, 8.26, 7.06]], "Fe": [[10.08, 4.41, 9.67], [8.35, 4.29, 7.84], [10.15, 10.19, 1.14], [8.28, 0.06, 7.23], [8.6, 4.06, 3.59], [0.51, 10.22, 3.59], [9.41, 8.34, 10.1], [10.21, 9.59, 5.78], [6.08, 6.34, 9.19], [3.54, 2.29, 10.21], [4.79, 0.06, 9.37], [0.51, 7.1, 5.31], [9.79, 2.02, 2.63], [3.63, 6.57, 8.8], [6.71, 4.55, 5.66], [5.0, 8.19, 0.34], [7.21, 7.16, 0.9], [1.25, 8.33, 2.35], [0.73, 4.2, 2.22], [2.34, 2.24, 2.28], [0.1, 5.6, 7.15], [7.22, 6.25, 3.42], [5.67, 0.27, 7.07], [4.95, 4.37, 10.03], [0.47, 9.86, 8.69], [9.87, 6.3, 3.31], [3.88, 8.89, 6.8], [9.27, 2.01, 8.58], [7.09, 9.87, 0.84], [5.18, 7.96, 4.77], [1.12, 6.92, 8.93], [5.13, 2.51, 5.48], [4.58, 2.29, 7.93], [3.85, 4.15, 1.99], [2.29, 4.58, 0.11], [7.23, 2.23, 6.79], [8.99, 1.39, 4.92], [2.54, 2.85, 6.4], [6.69, 4.5, 1.6], [5.06, 6.33, 6.84], [5.78, 2.14, 0.99], [7.32, 2.15, 2.83], [7.14, 8.72, 8.95], [6.27, 8.63, 2.79], [4.57, 10.2, 4.46], [2.31, 6.09, 3.17], [4.49, 0.06, 1.54], [4.68, 5.67, 4.49]]}}, "density": {"method": "The volume that VASP's r²SCAN gave after the learned potential's quench.", "known_error": "Against 31 measured amorphous metals it was 3% high on average, and its root-mean-square error in a change was 9%.", "g_per_cm3": 7.2}}